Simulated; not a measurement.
{"formula": "Pd(IO3)2", "space_group": "Pbca", "property": "relaxed structure and ground state", "method": {"name": "PBE0", "program": "dft", "in_general": "The crystal is relaxed with density functional theory in a plane-wave PAW code, using PBE0, a hybrid functional with a quarter of exact exchange, with spin. DFT starts from a learned potential's guess (PET-MAD or PET-OMat) where that lies near the starting structure, and from the starting structure too where the guess goes far. A few collinear magnetic orders are tried wherever a moment survives, and the relaxation keeps the starting symmetry unless such an order lowers it. All this is at 0 K, for perfectly ordered crystals, without zero-point energy, spin–orbit coupling, a Hubbard U or long-range dispersion forces. Here r²SCAN relaxes each crystal first and searches its magnetic orders. PBE0 then relaxes it again on a coarser k-mesh, and its energy is corrected to the usual mesh by the change that r²SCAN shows between the two. In HSE06, where we tested it, that leaves an error of about 2 meV per atom in an insulator, and up to 20 in a metal. Where both functionals give a crystal no moments and a gap of over 0.15 eV, and r²SCAN shows that the coarser mesh displaces its structure, that is corrected in the same way.", "caveats": ["Here k is in the reciprocal axes of the conventional cell. PBE0 is meant for wide gaps. In our tests, those that it put under 5 eV were 0.5 eV too wide on average, though ZnO's and AgCl's were a little too narrow."]}, "structure": {"cell": {"a": 6.208, "b": 6.367, "c": 14.755}, "sites": [["Pd", "4a", 0, 0, 0], ["I", "8c", 0.0632, 0.0972, 0.3529], ["O", "8c", 0.0876, 0.6768, 0.6057], ["O", "8c", 0.1956, 0.0212, 0.4571], ["O", "8c", 0.2243, 0.7266, 0.2928]], "relaxed_in": "PBE0", "starting_structure": "a measured one from the Crystallography Open Database", "before_relaxation": {"space_group": "Pbca", "cell": {"a": 5.839, "b": 6.037, "c": 15.071}, "sites": [["Pd", "4a", 0, 0, 0], ["I", "8c", 0.0369, 0.0905, 0.3486], ["O", "8c", 0.1213, 0.6716, 0.6045], ["O", "8c", 0.1838, 0.0044, 0.448], ["O", "8c", 0.2449, 0.7341, 0.2859]]}}, "values": {"volume_Å3_per_atom": 16.2, "density_g_per_cm3": 5.2, "formation_energy_eV_per_atom": -0.216, "band_gap_eV": 3.87, "least_direct_gap_eV": 3.97, "magnetic_order": "none"}, "measured": ["Measured at an unlisted temperature: a = 5.839 Å, b = 6.037 Å and c = 15.071 Å (Sun et al., Inorganic Chemistry, 2010; COD 4316838). The relaxed volume is 9.8% larger. In the measured cell, the relaxed fractional coordinates put every atom within 0.20 Å of its measured place."], "notes_on_the_results": {"notes": ["Relaxed Pd(IO₃)₂: space group Pbca, 36 atoms in the primitive cell, 16.20 Å³ per atom, 5.20 g/cm³", "Neighbours: Pd has 4 O at 2.00 Å [PdO₄ square]. I has 3 O (1 at 1.79, 1 at 1.81 and 1 at 1.82 Å) [IO₃ trigonal pyramid]. O1 has 1 I at 1.82 Å and 1 Pd at 2.00 Å (I–O–Pd 124°). O2 has 1 I at 1.81 Å and 1 Pd at 2.00 Å (I–O–Pd 136°). O3 has 1 I at 1.79 Å.", "The strongest bonds, judged by their lengths, form layers, and the shortest contact between those is I–O at 2.91 Å.", "Formation energy: −0.216 eV per atom, from fcc Pd (space group Fm-3m, ferromagnetic in the lowest state that our search found in PBE0, unlike the real metal), solid I₂ (space group Cmce) and O₂ molecules.", "Magnetism: no moments.", "r²SCAN had relaxed the crystal to 15.21 Å³ per atom.", "Band gap (PBE0): 3.87 eV, indirect, from the zone-boundary point k = (0.5, 0.5, 0.5) to a point near k = (0, 0.2, 0). The least direct gap is 3.97 eV, at a point near k = (0, 0.15, 0). On this structure r²SCAN's gap is 1.57 eV, and its least direct gap is 1.66 eV. Here k is in the reciprocal axes of the conventional cell. PBE0 is meant for wide gaps. In our tests, those that it put under 5 eV were 0.5 eV too wide on average, though ZnO's and AgCl's were a little too narrow."]}, "run_times": {"this_calculation": ["The learned potential PET-MAD, first guess at the structure, which DFT may not use (36 atoms): 17 s on 4 vCPUs (Intel Xeon).", "r²SCAN single point, 2 runs (36 atoms): 13 s (12 k-points) and 2.1 min (18 k-points, spin-polarised) on 4 vCPUs.", "r²SCAN single point (36 atoms, 96 k-points): 48 s on 16 vCPUs (AMD EPYC).", "r²SCAN relaxation, 2 runs (36 atoms): 14 s (72 k-points, 2 steps) and 20 s (18 k-points, 11 steps) on 16 vCPUs (AMD EPYC).", "PBE0 relaxation (36 atoms, 12 k-points, 11 steps): 6.0 min on 16 vCPUs (AMD EPYC).", "r²SCAN single point with band energies, 2 runs (36 atoms, 18 k-points): 10 s (bands at 18 k-points) and 24 s (bands at 49 k-points) on 16 vCPUs (AMD EPYC).", "PBE0 single point with band energies (36 atoms, 18 k-points, bands at 2 k-points): 36 s on 32 vCPUs (AMD EPYC).", "Together these used 2.6 vCPU-hours."]}}